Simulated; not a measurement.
{"formula": "LiLaOSe", "space_group": "P4/nmm", "property": "relaxed structure and formation energy", "method": {"name": "r²SCAN", "program": "dft", "known_error": "On compounds other than oxides and halides in our tests, it missed measured formation enthalpies by 0.06 eV per atom and volumes by 1.6% on average. Its competing phases and elements may have used any of our builds. Put on one zero, their energies agreed within 0.13 meV per atom in nine of ten, but about one magnetic run in fifty ended in another state."}, "notes": ["A learned potential took the relaxation's first steps, and DFT finished it. No distortion of lower symmetry was looked for, except any that an order of spins or orbitals brings, so the crystal may be unstable against one.", "The hull is built from a list of measured and predicted phases of these elements, in the same method. Most of those were relaxed by a learned potential and then loosely by DFT, which in a few left the potential's cell as it was.", "Our list of phases has no other structure of this formula, so none was compared.", "The gap in r²SCAN is typically 20 to 30% too narrow, by our tests."], "values": {"formation_energy_eV_per_atom": -2.692, "energy_above_hull_meV_per_atom": 0, "cohesive_energy_eV_per_atom": 5.41, "band_gap_eV": 3.33, "gap_is_direct": true, "least_direct_gap_eV": 3.33, "density_g_per_cm3": 5.26, "volume_Å3_per_atom": 19.02, "magnetic_order": "none", "dimensions_of_bonding": 3, "is_polar": false, "nearest_neighbours_Å": {"La–O": 2.38, "Li–Se": 2.56}, "neighbours": {"Li": "4 Se at 2.56 Å [LiSe₄ tetrahedron]", "La": "4 O at 2.38 Å and 4 Se at 3.40 Å [LaO₄Se₄ square antiprism]", "O": "4 La at 2.38 Å", "Se": "4 Li at 2.56 Å and 4 La at 3.40 Å"}, "shortest_distances_of_other_pairs_Å": {"Li–Li": 2.89, "La–La": 3.78, "Li–La": 3.91}, "lowest_mixture_of_other_formulas": [{"formula": "La2O2Se", "space_group": "P-3m1", "share_of_atoms": 0.625, "formation_energy_eV_per_atom": -3.395, "structure_is_from": "the Materials Project"}, {"formula": "Li2Se", "space_group": "Fm-3m", "share_of_atoms": 0.375, "formation_energy_eV_per_atom": -1.429, "structure_is_from": "the Materials Project"}], "energy_above_that_mixture_meV_per_atom": -34}, "structure": {"origin_choice": 2, "cell": {"a": 4.092, "c": 9.087}, "sites": [["Li", "2a", 0.75, 0.25, 0], ["La", "2c", 0.25, 0.25, 0.3662], ["O", "2b", 0.75, 0.25, 0.5], ["Se", "2c", 0.25, 0.25, 0.8309]], "relaxed_in": "r²SCAN", "before_relaxation": {"source": "a calculated one, made by putting other elements into a structure from the Materials Project or the Crystallography Open Database and relaxing it with the learned potential PET-OMat", "space_group": "P4/nmm", "origin_choice": 2, "cell": {"a": 4.098, "c": 9.135}, "sites": [["Li", "2a", 0.75, 0.25, 0], ["La", "2c", 0.25, 0.25, 0.3665], ["O", "2b", 0.75, 0.25, 0.5], ["Se", "2c", 0.25, 0.25, 0.8305]]}}, "notes_on_the_results": {"notes": ["Through its 4 Se, Li shares edges with 4 Li and 4 La, and corners with 4 Li (Li–Se–Li 106°) and 8 La. Through its 4 O and 4 Se, La shares faces with 4 La, edges with 4 Li and 4 La, and corners with 8 Li and 4 La.", "The formation energy is relative to bcc Li, double hcp La, O₂ molecules and trigonal Se.", "The relaxed crystal is itself among the listed phases, one from OQMD.", "No moments survive from a start with parallel spins.", "The band gap is direct, at Γ."]}, "run_times": {"relaxation_and_ground_state": ["The learned potential PET-MAD, first guess at the structure, which DFT may not use (8 atoms): 13 s on 4 vCPUs (AMD EPYC).", "r²SCAN single point, 2 runs (8 atoms): 5 s (256 k-points) and 8 s (64 k-points, spin-polarised) on 4 vCPUs (AMD EPYC).", "r²SCAN relaxation (8 atoms, 64 k-points, 6 steps): 21 s on 4 vCPUs (Intel Xeon).", "r²SCAN single point with band energies, 2 runs (8 atoms, 64 k-points): 9 s (bands at 3 k-points) and 10 s (bands at 63 k-points) on 4 vCPUs (Intel Xeon).", "Together these used 4.4 vCPU-minutes."]}}